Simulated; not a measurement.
{"formula": "SrLaTeSe", "space_group": "R3m", "property": "relaxed structure and formation energy", "method": {"name": "r²SCAN+rVV10", "program": "dft"}, "notes": ["A learned potential took the relaxation's first steps, and DFT finished it. No distortion of lower symmetry was looked for, except any that an order of spins or orbitals brings, so the crystal may be unstable against one.", "The values with spin–orbit coupling rest on a further run, with no atom moved. All the others leave it out.", "The hull is built from a list of measured and predicted phases of these elements, in the same method. Most of those were relaxed by a learned potential and then loosely by DFT, which in a few left the potential's cell as it was.", "The states at the Fermi level are averaged over about 0.1 eV.", "Our list of phases has no other structure of this formula, so none was compared."], "values": {"formation_energy_eV_per_atom": -2.078, "energy_above_hull_meV_per_atom": 79, "cohesive_energy_eV_per_atom": 4.92, "band_gap_eV": 0.0, "states_at_fermi_level_per_eV_per_atom": 0.48, "unenhanced_sommerfeld_coefficient_mJ_per_K2_per_mol_of_atoms": 1.12, "density_g_per_cm3": 5.64, "volume_Å3_per_atom": 31.9, "magnetic_order": "none", "formation_energy_with_spin_orbit_eV_per_atom": -2.074, "band_gap_with_spin_orbit_eV": 0.0, "states_at_fermi_level_with_spin_orbit_per_eV_per_atom": 0.48, "dimensions_of_bonding": 3, "is_polar": true, "nearest_neighbours_Å": {"La–Se": 3.09, "Sr–Se": 3.1, "La–Te": 3.23}, "neighbours": {"Sr": "3 Se at 3.10 Å and 3 Te at 3.27 Å [SrSe₃Te₃ octahedron, angles 86 to 92°]", "La": "3 Se at 3.09 Å and 3 Te at 3.23 Å [LaSe₃Te₃ octahedron]", "Te": "3 La at 3.23 Å and 3 Sr at 3.27 Å", "Se": "3 La at 3.09 Å and 3 Sr at 3.10 Å"}, "lowest_mixture_of_other_formulas": [{"formula": "LaSe", "space_group": "Fm-3m", "share_of_atoms": 0.5, "formation_energy_eV_per_atom": -2.274, "structure_is_from": "the Materials Project"}, {"formula": "SrTe", "space_group": "Fm-3m", "share_of_atoms": 0.5, "formation_energy_eV_per_atom": -2.04, "structure_is_from": "the Materials Project"}], "energy_above_that_mixture_meV_per_atom": 79}, "structure": {"cell": {"a": 4.446, "c": 22.363}, "sites": [["Sr", "3a", 0, 0, 0], ["La", "3a", 0, 0, 0.4878], ["Te", "3a", 0, 0, 0.2425], ["Se", "3a", 0, 0, 0.7445]], "relaxed_in": "r²SCAN+rVV10", "before_relaxation": {"source": "a calculated one from the Alexandria database", "space_group": "R3m", "cell": {"a": 4.467, "c": 22.533}, "sites": [["Sr", "3a", 0, 0, 0], ["La", "3a", 0, 0, 0.4876], ["Te", "3a", 0, 0, 0.2418], ["Se", "3a", 0, 0, 0.745]]}}, "notes_on_the_results": {"notes": ["Through its 3 Te and 3 Se, Sr shares edges with 6 Sr and 6 La, and corners with 6 La. Through its 3 Te and 3 Se, La shares edges with 6 Sr and 6 La, and corners with 6 Sr.", "The formation energy is relative to fcc Sr (ferromagnetic in r²SCAN+rVV10, unlike the real metal; the moments lower that metal by about 8 meV per Sr atom), double hcp La, trigonal Te and trigonal Se.", "No lower state came from starting with parallel or opposed spins. The first, coarse run had moments, which died in the relaxation."], "on_the_method": {"known_error": "On compounds with a large volume per atom in our tests, it missed measured formation enthalpies by 0.06 eV per atom and volumes by 1.7% on average. Its competing phases and elements may have used any of our builds. Put on one zero, their energies agreed within 0.13 meV per atom in nine of ten, but about one magnetic run in fifty ended in another state."}}, "run_times": {"relaxation_and_ground_state": ["The learned potential PET-MAD, first guess at the structure, which DFT may not use (4 atoms): 17 s on 4 vCPUs (AMD EPYC).", "r²SCAN+rVV10 single point, 6 runs: from 4 s (4 atoms, 256 k-points, light settings) to 22 s (8 atoms, 128 k-points, spin-polarised, light settings) on 4 vCPUs, summing to 57 s.", "r²SCAN+rVV10 single point, 2 runs (8 atoms, 128 k-points, spin-polarised, light settings): 7 s each on 16 vCPUs (AMD EPYC).", "r²SCAN+rVV10 relaxation, 3 runs (4 atoms, 5 steps): from 9 s to 19 s (both of those: 338 k-points, spin-polarised) on 16 vCPUs, summing to 41 s.", "r²SCAN+rVV10 single point with band energies (4 atoms, 392 k-points, bands at 180 k-points): 31 s on 4 vCPUs (Intel Xeon).", "r²SCAN+rVV10 single point with density of states (4 atoms, 1,323 k-points): 7 s on 16 vCPUs (AMD EPYC).", "r²SCAN+rVV10+SOC single point with density of states (4 atoms, 1,323 k-points): 44 s on 16 vCPUs (Intel Xeon).", "Together these used 35 vCPU-minutes."]}}